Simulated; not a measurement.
{"formula": "Cs3Ba2PaTe6", "space_group": "C2/m", "property": "orbital make-up of the electronic states", "method": {"name": "r²SCAN+rVV10, with Löwdin's projections of the states", "program": "our DFT code", "known_error": "In our tests on 61 crystals, our DFT code and VASP agreed within 0.05 eV on a centre and 1 point on a share nine times in ten, but another choice of orbitals often changes a share by 10 to 60% of itself, and typically moves a centre by 0.1 eV, or by 0.3 for an early metal's d and 0.7 for a metal's p."}, "notes": ["Our DFT code projects the states on free atoms' orbitals, made orthogonal by Löwdin's method, and our own script averages over energy, so counts and shares are approximate.", "A shell's centre is the mean energy of the middle 80% of its filled states, over all its element's atoms, and its marks are the means around their 10% and 90% points. Its count includes its share of the bonds, so a formally empty shell has one too.", "Energies are from the valence-band top, and states are counted down to −12 eV, or −17 for Cs 5p, Ba 5p, Pa 6d, Te 5s and Te 5p. A shell may have gaps between its marks, so its centre is a mean and needn't be a level. Weight in a distant band can pull a mark far out, and the centre too.", "In reality the 5f states of Pa are much changed by spin–orbit coupling and by correlation, which are left out, so their figures are only a rough guide.", "The shares of the highest filled and the lowest empty state are means over any states that are degenerate with them. Those within 0.3 eV can differ, since a flatter band nearby can outweigh that state.", "The rest of the states lies in shells that aren't named, such as most elements' outer s, or in no orbital, as between the atoms. Most metals' empty p shells aren't projected on, so their neighbours' counts and shares take in part of that weight.", "The empty d shell of Ba is projected on for the shares, and not for the counts.", "The empty d shell of Cs isn't projected on, so the other atoms' shares take in part of that weight.", "The d shells of Ba and Pa are wide enough to take in part of the neighbours' states, so their weight in the filled states can be too high.", "These states are calculated without spin–orbit coupling, which would split Ba 5p, Cs 5p and Te 5p.", "The remaining notes are on the crystal's structure and ground state.", "Few compounds of Pa have been made, so a missing competing phase is likelier than usual.", "The gap in r²SCAN+rVV10 is typically 20 to 30% too narrow, by our tests.", "With spin–orbit coupling a gap in r²SCAN+rVV10 is usually too narrow, so it needn't be nearer the real one than the gap without."], "values": {"filled_shells": {"Cs 5p": {"electrons_per_atom": 6.0, "centre_eV": -8.19, "lower_mark_eV": -8.5, "upper_mark_eV": -8.0}, "Ba 5p": {"electrons_per_atom": 6.0, "centre_eV": -12.52, "lower_mark_eV": -12.6, "upper_mark_eV": -12.0}, "Pa 6d": {"electrons_per_atom": 2.8, "centre_eV": null, "lower_mark_eV": null, "upper_mark_eV": -1.3}, "Pa 5f": {"electrons_per_atom": 1.7, "centre_eV": -0.55, "lower_mark_eV": -1.0, "upper_mark_eV": -0.3}, "Te 5s": {"electrons_per_atom": 1.8, "centre_eV": -9.51, "lower_mark_eV": -9.9, "upper_mark_eV": -8.7}, "Te 5p": {"electrons_per_atom": 4.9, "centre_eV": -0.99, "lower_mark_eV": -1.9, "upper_mark_eV": -0.2}}, "shares_within_0.3_eV_of_the_valence_band_top_percent": {"Te 5p": 88, "Pa 5f": 4, "Ba 5d": 4, "the rest": 3}, "shares_within_0.3_eV_of_the_conduction_band_bottom_percent": {"Pa 5f": 92, "Te 5p": 4, "Ba 5d": 2, "the rest": 2}, "shares_of_the_highest_filled_state_percent": {"Te 5p": 96, "Ba 5d": 1, "the rest": 4}, "shares_of_the_lowest_empty_state_percent": {"Pa 5f": 97, "Ba 5d": 2, "the rest": 1}}, "structure": {"cell": {"a": 8.468, "b": 14.591, "c": 9.178, "beta": 107.78}, "sites": [["Cs", "2a", 0, 0, 0], ["Cs", "4g", 0, 0.3215, 0], ["Ba", "4h", 0, 0.165, 0.5], ["Pa", "2d", 0, 0.5, 0.5], ["Te", "4i", 0.2771, 0, 0.7048], ["Te", "8j", 0.2132, 0.3525, 0.699]], "relaxed_in": "r²SCAN+rVV10", "starting_structure": "a calculated one from the Alexandria database"}, "ground_state": {"method": "r²SCAN+rVV10", "program": "our DFT code", "energy_above_hull_meV_per_atom": 0, "magnetic_order": "none"}, "notes_on_the_results": {"notes": ["Part of Pa 6d lies far down, among the s bands, which pull its lower mark down to −9.6 eV, and can pull its centre too, which comes out at −2.53 eV, so neither is given as a value.", "The highest energy at which Cs 5p holds most of the states is −7.86 eV, and the next band begins 5.45 eV above that. The highest energy at which Ba 5p holds most of the states is −12.36 eV, and the next band begins 2.20 eV above that."]}, "run_times": {"this_property": ["Our DFT code, r²SCAN+rVV10 single point with density of states, 2 runs (12 atoms, 48 k-points, 448-point k-mesh for the density of states): 73 to 87 s each on 16 vCPUs (Intel Xeon).", "Of these, the runs added for the analysis of the shells (methods run: r²SCAN+rVV10) used 23 vCPU-minutes.", "Of these, the runs added for the analysis of the band edges (methods run: r²SCAN+rVV10) used 19 vCPU-minutes.", "A calculation may also rest on runs that weren't added for it."]}}